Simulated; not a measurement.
{"formula": "Cu2MgSnSe4", "space_group": "I-4", "property": "band gap under pressure", "method": {"name": "r²SCAN, from cells of slightly less and more volume with the shape and atoms relaxed, at 0 K", "program": "dft", "known_error": "In our tests of r²SCAN on nine mostly stiff crystals without moments, the gap's dE/d ln V was on average 1.0 eV from the measured one and its dE/dP 7 meV per GPa, though a soft crystal's error per GPa can be many times that."}, "notes": ["The slopes leave out spin–orbit coupling, which can change them.", "The remaining notes are on the crystal's structure and ground state.", "r²SCAN puts Cu's and Ag's filled d levels too high, so such a compound's gap is typically 0.6 to 1.1 eV too narrow, and can close."], "values": {"gap_slope_with_pressure_meV_per_GPa": 41.8, "gap_slope_with_log_volume_eV": -2.48, "least_direct_gap_slope_with_log_volume_eV": -2.48, "hydrostatic_bulk_modulus_GPa": 59.3}, "structure": {"cell": {"a": 5.754, "c": 11.597}, "sites": [["Cu", "2a", 0, 0, 0], ["Cu", "2c", 0, 0.5, 0.25], ["Mg", "2b", 0, 0, 0.5], ["Sn", "2d", 0, 0.5, 0.75], ["Se", "8g", 0.2267, 0.25, 0.1239]], "relaxed_in": "r²SCAN", "starting_structure": "a calculated one from the Open Quantum Materials Database"}, "ground_state": {"method": "r²SCAN", "program": "dft", "energy_above_hull_meV_per_atom": 21, "band_gap_eV": 0.27, "band_gap_with_spin_orbit_eV": 0.24, "magnetic_order": "none"}, "notes_on_the_results": {"notes": ["With 1% less and more volume (steps of 0.01 in ln V), and the shape and atoms relaxed, the pressure changes by +0.61 and −0.58 GPa, which is a bulk modulus of 59.3 GPa. Each 1% of volume changes a by 0.34% and c by 0.31%.", "The r²SCAN gap changes by +25 meV when squeezed and by −25 meV when stretched, so dE/d ln V is −2.48 eV and dE/dP is 41.8 meV per GPa.", "The gap stays direct, so the least direct gap has nearly the same slope."]}, "run_times": {"this_property": ["r²SCAN relaxation in a fixed cell, 5 runs (8 atoms, 200 k-points): from 6 s (1 step) to 17 s (3 steps) on 16 vCPUs (AMD EPYC), summing to 55 s.", "r²SCAN single point with band energies, 3 runs (8 atoms, 128 k-points, bands at 97 k-points): 23 to 32 s each on 4 vCPUs (AMD EPYC), summing to 85 s.", "Together these used 20 vCPU-minutes."]}}